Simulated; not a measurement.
{"formula": "LaAlTeO6", "space_group": "P-31c", "property": "electronic permittivity and Born charges", "method": {"name": "HSE06 perturbation theory, with the ions held, on the structure from r²SCAN", "program": "dft", "known_error": "In our tests of HSE06 on 19 crystals without moments, the electronic permittivity was typically 2% from the measured one, and at worst 35% too low."}, "notes": ["The indices and the reflectance, at normal incidence, hold well below the gap and above the vibrations, and the polarisability is by Clausius and Mossotti's relation. A single permittivity is a mean over directions, and the single index and the reflectance follow from the mean electronic permittivity. The principal indices are listed lowest first, and the birefringence is their spread.", "Tensors have x along a and y in the plane of a and b, and a Born tensor is that of the atom at its site's listed position, with a row for each direction of the field.", "The structure's stability wasn't tested in HSE06.", "The values leave out spin–orbit coupling.", "The remaining notes are on the crystal's structure and ground state.", "The gap in r²SCAN is typically 20 to 30% too narrow, by our tests."], "values": {"electronic_permittivity": 3.38, "refractive_index": 1.84, "principal_refractive_indices": [1.822, 1.846, 1.846], "birefringence": 0.024, "reflectance_below_the_gap": 0.087, "electronic_polarisability_Å3_per_formula_unit": 12.3, "electronic_permittivity_tensor": [[3.41, 0, 0], [0, 3.41, 0], [0, 0, 3.32]], "born_charges_e": [{"site": "La", "mean": 4.36, "tensor": [[4.01, -0.31, 0], [0.31, 4.01, 0], [0, 0, 5.05]]}, {"site": "Al", "mean": 2.93, "tensor": [[3.31, 0, 0], [0, 3.31, 0], [0, 0, 2.17]]}, {"site": "Te", "mean": 4.96, "tensor": [[5.15, 0, 0], [0, 5.15, 0], [0, 0, 4.59]]}, {"site": "O", "mean": -2.04, "tensor": [[-2.23, -0.01, 0.5], [0.07, -1.92, -0.52], [0.53, -0.52, -1.97]]}]}, "structure": {"cell": {"a": 5.069, "c": 10.484}, "sites": [["La", "2b", 0, 0, 0], ["Al", "2c", "1/3", "2/3", 0.25], ["Te", "2d", "2/3", "1/3", 0.25], ["O", "12i", 0.0018, 0.3771, 0.1478]], "relaxed_in": "r²SCAN", "starting_structure": "a calculated one from the Alexandria database"}, "ground_state": {"method": "r²SCAN", "program": "dft", "energy_above_hull_meV_per_atom": 0, "magnetic_order": "none"}, "run_times": {"this_property": ["HSE06 single point (18 atoms, 12 k-points): 10 s on 16 vCPUs (AMD EPYC).", "HSE06 DFPT permittivity and Born charges with their ground state (18 atoms, 12 k-points, further k-points of its own for the field's response): 40 s on 16 vCPUs (AMD EPYC).", "Together these used 13 vCPU-minutes."]}}